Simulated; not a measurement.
{"formula": "Y2Co2SnGeC", "space_group": "Cm", "property": "magnetic moments under pressure", "method": {"name": "r²SCAN, from cells of slightly less and more volume with the shape and atoms relaxed, at 0 K", "program": "dft", "known_error": "In our tests of r²SCAN on three strongly magnetic metals, the net moment's fall with pressure was within 12% of the measured one in two of them, but three times too small in YFe₂, and in 29 crystals whose d ln m/d ln V was 1 or more, another meta-GGA found no magnetic order in half, and typically differed by a factor of two in the rest."}, "notes": ["The values leave out spin–orbit coupling.", "The remaining notes are on the crystal's structure and ground state.", "r²SCAN puts the magnetic metals Cr, Fe and Co too low in energy beside many of their compounds, so one that has been made can seem unstable, most of all where that element is among its competing phases.", "r²SCAN can give a metal moments that are too large, or that the real one lacks, and can choose the wrong order."], "values": {"log_moment_slope_with_log_volume": 3.13, "hydrostatic_bulk_modulus_GPa": 105}, "structure": {"cell": {"a": 11.034, "b": 3.998, "c": 7.015, "beta": 128.4}, "sites": [["Y", "2a", 0, 0, 0], ["Y", "2a", 0.1111, 0, 0.5681], ["Co", "2a", 0.3605, 0, 0.1815], ["Co", "2a", 0.7303, 0, 0.3377], ["Sn", "2a", 0.3936, 0, 0.577], ["Ge", "2a", 0.72, 0, 0.9863], ["C", "2a", 0.5489, 0, 0.2724]], "relaxed_in": "r²SCAN", "starting_structure": "a calculated one from the Open Quantum Materials Database"}, "ground_state": {"method": "r²SCAN", "program": "dft", "energy_above_hull_meV_per_atom": 41, "magnetic_order": "antiferromagnetic"}, "notes_on_the_results": {"notes": ["With 2% less and more volume (steps of 0.02 in ln V), and the shape and atoms relaxed, in the same magnetic order, the pressure changes by +2.20 and −2.00 GPa, which is a bulk modulus of 105 GPa. Each 1% of volume changes a by 0.37%, b by 0.26% and c by 0.36%, and the angles too.", "The integral of the spin density's size, which is 0.31 μB per atom, changes by −6.43% when squeezed and by +6.10% when stretched, so d ln m/d ln V is 3.13."]}, "run_times": {"this_property": ["r²SCAN relaxation in a fixed cell, 9 runs (28 atoms, 180 k-points, spin-polarised): from 3.9 min (4 steps) to 14 min (7 steps) on 16 vCPUs, summing to 74 min."]}}